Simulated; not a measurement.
{"formula": "BaEu2F8", "space_group": "C2/m", "property": "effective masses", "method": {"name": "r²SCAN without spin–orbit coupling or phonons, as the bare bands' conductivity masses, averaged over each edge's carriers at 300 K", "program": "The DFT code and BoltzTraP2 26.3.1"}, "notes": ["A carrier's mass is the harmonic mean over directions.", "The distance to the next band is the least at one k-point, among the states within 0.1 eV of the edge.", "Spin–orbit coupling on its heavy atoms can change the masses markedly.", "The moments are held in their order, which a real crystal may have lost at 300 K. Another order, even of nearly the same energy, can halve or double a heavy mass.", "Values are capped at 50 mₑ. A heavier mass is only rough, and the interpolation's noise can make it far too light.", "Coordinates of k are in the reciprocal axes of the conventional cell.", "The remaining notes are on the crystal's structure and ground state.", "r²SCAN puts Eu's filled 4f levels too high, which narrows the gap of a compound of divalent Eu or closes it, and its volume can be 5% too small. It also binds trivalent Eu too weakly, by about 0.6 eV for each Eu atom beyond its usual error, in our test against measurement.", "Beside the open 4f shell of trivalent Ce, Eu or Yb, the gap in r²SCAN usually opens at the 4f levels, and was 4 to 8 times too narrow in our tests on five oxides.", "r²SCAN can choose the wrong magnetic order, or give one to a crystal that really has none."], "caution": "Some of these results are doubtful; see the notes after them.", "structure": {"cell": {"a": 7.095, "b": 10.665, "c": 4.341, "beta": 100.24}, "sites": [["Ba", "2a", 0, 0, 0], ["Eu", "4h", 0, 0.3238, 0.5], ["F", "4g", 0, 0.2554, 0], ["F", "4i", 0.3844, 0, 0.2185], ["F", "8j", 0.1869, 0.1386, 0.5683]], "relaxed_in": "r²SCAN", "starting_structure": "a calculated one, made by putting other elements into a structure from the Materials Project or the Crystallography Open Database and relaxing it with the learned potential PET-OMat"}, "values": {"electron_mass_mₑ": "over 50", "electron_masses_by_direction_mₑ": {"at 11° from a": "over 50", "at 11° from the normal to the ab plane": "over 50", "along b": "over 50"}, "electron_density_of_states_mass_mₑ": 35, "effective_density_of_conduction_states_at_300_K_per_cm3": 5.2e+21, "conduction_bottom_at": "zone-boundary point k = (0.5, 0.5, 0)", "distance_to_the_next_conduction_band_of_its_spin_eV": 3.73, "hole_mass_mₑ": "over 50", "hole_masses_by_direction_mₑ": {"at 10° from [101]": "over 50", "at 18° from [10−1]": "over 50", "along b": "over 50"}, "hole_density_of_states_mass_mₑ": 33, "effective_density_of_valence_states_at_300_K_per_cm3": 4.9e+21, "valence_top_at": "Γ", "distance_to_the_next_valence_band_of_its_spin_eV": 0.0}, "ground_state": {"method": "r²SCAN", "program": "dft", "energy_above_hull_meV_per_atom": 0, "magnetic_order": "antiferromagnetic", "kind_of_order_is_decided_in_this_method": false}, "notes_on_the_results": {"notes": ["Electrons, whose edge lies at the zone-boundary point k = (0.5, 0.5, 0): 61 mₑ at 11° from a, 130 at 11° from the normal to the ab plane and 1100 along b, with a harmonic mean of 120. Their density-of-states mass, with all bands and valleys, is 34.9 mₑ. At the edge's own wavevector, the next band of its spin lies 3.75 eV higher. Among the states within 0.1 eV of the edge, that vertical distance falls to about 3.73 eV.", "Holes, whose edge lies at Γ: 66 mₑ at 10° from [101], 97 at 18° from [10−1] and 780 along b, with a harmonic mean of 110. Their density-of-states mass, with all bands and valleys, is 33.5 mₑ. At the edge's own wavevector, the next band of its spin lies 0.07 eV lower. Among the states within 0.1 eV of the edge, that vertical distance falls to zero.", "The gap of these bands, 0.99 eV, is well under HSE06's, 5.25, so their edges may be other states than the real ones, or have other shapes.", "The remaining notes are on the crystal's structure and ground state.", "Its Eu has a moment of about 6 μB, which marks it as trivalent, or nearly so. The real trivalent ion has no moment in its ground state, since its orbital moment, which is left out here, cancels its spin. r²SCAN also puts its one empty majority-spin 4f level at or just above the Fermi level, which closes any real gap or makes it far too narrow.", "The magnetic order is undecided, since the lowest states are too close to rank with confidence.", "The gap depends on the order: in r²SCAN and on the same k-points, another state, with a net moment of 12.0 μB per formula unit, has a gap that is 0.07 eV narrower."], "on_the_method": {"known_error": "We have no test on magnets or on bands as narrow as its electrons' and holes', whose masses depend strongly on the functional, and whose real carriers often hop as small polarons."}}, "run_times": {"this_property": ["r²SCAN single point with band energies, 5 runs (11 atoms, 288 k-points, spin-polarised): from 30 s (bands at 40 k-points) to 60 s (bands at 320 k-points) on 16 vCPUs (Intel Xeon), summing to 3.7 min.", "BoltzTraP2, band interpolation and Boltzmann transport (11 atoms, 8 bands, 109 irreducible k-points): 5 s on 4 vCPUs (Intel Xeon).", "Together these used 60 vCPU-minutes."]}}